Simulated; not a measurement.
{"formula": "ZnMoTeO6", "space_group": "P2_12_12", "property": "point defect", "of": {"defect": "Mo vacancy"}, "method": {"name": "DD-RSH-CAM supercell at one k-point, with the atoms held where r²SCAN+rVV10 left them after a search in PBEsol, and corrected for its size", "program": "VASP 6.6.1, with our DFT code for the band gap and the permittivities, and pydefect 0.10.1 for the correction", "known_error": "This sort of defect wasn't checked systematically, but donors' levels deeper than 0.1 eV were 0.4 eV from measured ones on average, and anion vacancies' 0.2 eV."}, "notes": ["Charges from +2 to −6 were calculated, in a supercell of 72 atoms whose images lie 10.3 Å apart. There, at one mean-value k-point, away from Γ, VASP relaxed 66 defect structures with PBEsol, and then, with r²SCAN+rVV10, the best at each charge that the defect held. A relaxation stops, often at its first step in the second functional, once it is predicted to gain under 4 meV more in the first or 8 meV in the second, and that gain is counted. One that runs out of steps may have up to 50 meV left. The size correction (after Kumagai and Oba) uses a static permittivity of 7 to 23 by axis.", "Each charge's spin was chosen at a k-point that splits degenerate levels, and in PBEsol unless another came close there, so a higher one may be the true one. Only the nearest neighbours are listed, so longer bonds may be left out.", "The remaining notes are on the crystal's structure and ground state.", "In a wide-gap oxide of Ti, V, Nb, Ta, Mo or W, the gap in r²SCAN+rVV10 is typically 0 to 15% below the measured edge of absorption, by our tests."], "caution": "Some of these results are doubtful; see the notes after them.", "values": {"host_band_gap_eV": 5.02, "stable_charges": [2, 1, -2, -6], "further_charges_may_be_stable": true, "transition_levels": [{"charges": "+2/+1", "above_valence_band_eV": 0.14, "below_conduction_band_eV": 4.88}, {"charges": "+1/-2", "above_valence_band_eV": 2.02, "below_conduction_band_eV": 3.0}, {"charges": "-2/-6", "above_valence_band_eV": 3.4, "below_conduction_band_eV": 1.62}]}, "structure": {"cell": {"a": 5.019, "b": 5.241, "c": 8.812}, "sites": [["Zn", "2a", 0, 0, 0.0237], ["Mo", "2b", 0, 0.5, 0.6892], ["Te", "2b", 0, 0.5, 0.2478], ["O", "4c", 0.1523, 0.2845, 0.5721], ["O", "4c", 0.2238, 0.6745, 0.1072], ["O", "4c", 0.2367, 0.1772, 0.2068]], "relaxed_in": "r²SCAN+rVV10", "starting_structure": "a measured one from the Crystallography Open Database"}, "ground_state": {"method": "r²SCAN+rVV10", "program": "our DFT code", "energy_above_hull_meV_per_atom": 13, "magnetic_order": "none"}, "notes_on_the_results": {"notes": ["VASP then ran DD-RSH-CAM on ten of the defect's structures and on the perfect cell, with the atoms held. Those are the states that were stable in r²SCAN or might become so, and the hybrid hasn't tested any other charge. The valence-band top is the perfect cell's highest level, moved by r²SCAN's step from its k-point to the true top, and the gap of 5.0 eV is DD-RSH-CAM's by our DFT code. These values leave out spin–orbit coupling, which narrows the ground state's gap by 0.03 eV. DD-RSH-CAM's share of exact exchange falls from 100% at short range to 22% at long range, which is the inverse of the crystal's electronic permittivity, and is half way between at 0.3 Å. Where a band edge is made of d levels whose shell isn't full, DD-RSH-CAM's gap can be far too wide: by 1 to 3 eV in the monoxides from MnO to NiO (Liu et al., 2020, J. Phys.: Condens. Matter 32, 015502). In our tests it is 0.7 eV too wide in TiO₂, whose shell is empty, and in LiCoO₂, whose cobalt has no moment, it is 6.5 eV where HSE06 gives 4.2.", "As the Fermi level rises through the gap, the defect's charge goes from +2 to +1, then −2, then −6. (+2/+1) lies 0.14 eV above the valence-band top and 4.88 eV below the conduction-band bottom. (+1/−2) lies 2.02 eV above the valence-band top and 3.00 eV below the conduction-band bottom. It takes more than one electron at once (negative U), and there the charge 0 lies 0.01 eV higher and −1 lies 0.27 eV higher. (−2/−6) lies 3.40 eV above the valence-band top and 1.62 eV below the conduction-band bottom. It takes more than one electron at once (negative U), and there the charge −3 lies 1.51 eV higher, −4 lies 2.04 eV higher and −5 lies 1.07 eV higher.", "Counting from the valence-band top, the study from r²SCAN+rVV10's energies, in HSE06's gap of 4.1 eV, has (+2/+1) at 0.83 eV; (+1/0) at 1.48 eV; (0/−2) at 1.57 eV; (−2/−6) at 2.55 eV. That puts (+2/+1) 3.30 eV, (+1/0) 2.65 eV, (0/−2) 2.56 eV and (−2/−6) 1.58 eV below HSE06's conduction-band bottom.", "At a charge of −6, its 4 nearest O (at first 1.71 to 1.86 Å away) move by up to 0.9 Å outwards. At a charge of −2, with two unpaired electrons and 99% of the atoms' spin on two O, its 4 nearest O (at first 1.71 to 1.86 Å away) move by up to 0.2 Å outwards and 0.7 Å inwards, and two O have formed a bond of 1.22 Å. At a charge of +1, with one unpaired electron and 94% of the atoms' spin on three O, one O atom nearby moves 2.2 Å, into the empty site, and then has 1 O at 1.26 Å, while one other O atom moves 1.5 Å, and 4 atoms have between them formed 2 O–O bonds of 1.26 to 1.33 Å. At a charge of +2, one O atom nearby moves 2.1 Å, into the empty site, and then has 1 O at 1.23 Å, while 2 other O atoms move 1.1 to 1.4 Å, and 4 atoms have between them formed 2 O–O bonds of 1.24 Å.", "At a charge of +2, DD-RSH-CAM leaves a force of 4.0 eV/Å, net of any in the perfect cell, on an atom, so that state might gain up to some tenths of an eV by relaxing.", "At a charge of −2 and −4 at least one starting structure didn't settle, or rearranged the whole cell, and is left out. At a charge of −4 or above, the vacancy's holes can bond the anions around it in many ways. So further starting structures brought those anions together, or moved one towards the empty site. The most promising new structures, if any, were also relaxed in r²SCAN+rVV10, and count where it finds them clearly lower. A still lower one isn't ruled out. That near the valence-band top, and at so high a charge, (+2/+1) may not lie in the gap at all, given the error of the correction for the cell's size. At a charge of −6 the correction for the cell's size is 3.7 eV. It takes the charge as a point, and hasn't been tested here at so high a charge, so what rests on that state is less sure than usual."]}, "run_times": {"this_property": ["Our DFT code, r²SCAN DFPT permittivity and Born charges with their ground state (18 atoms, 48 k-points, further k-points of its own for the field's response): 14 s on 16 vCPUs (AMD EPYC).", "Our DFT code, RPA@r²SCAN dielectric matrix at one q-point with its ground state (18 atoms, 4 k-points, 967 empty bands, 150 eV screening cutoff): 39 s on 16 vCPUs (AMD EPYC).", "Our DFT code, DD-RSH-CAM single point (18 atoms, 24 k-points): 46 s on 16 vCPUs (AMD EPYC).", "Our DFT code, DD-RSH-CAM's screened stand-in single point with band energies (18 atoms, 24 k-points, bands at 7 k-points): 95 s on 16 vCPUs (AMD EPYC).", "Our DFT code, r²SCAN single point, 2 runs (18 atoms): 11 s (48 k-points) and 30 s (150 k-points) on 4 vCPUs (Intel Xeon 6975P-C).", "Our DFT code, r²SCAN single point with band energies (18 atoms, 48 k-points, bands at 71 k-points): 10 s on 16 vCPUs (AMD EPYC).", "Our DFT code, r²SCAN single point with band energies, 3 runs (18 atoms): from 12 s (48 k-points, bands at 17 k-points) to 40 s (48 k-points, bands at 46 k-points) on 4 vCPUs (Intel Xeon), summing to 71 s.", "Our DFT code, HSE06 single point with band energies (18 atoms, 24 k-points, bands at 7 k-points): 1.7 min on 16 vCPUs (AMD EPYC).", "Our DFT code, r²SCAN DFPT Γ-point phonons, permittivity and Born charges with their ground state (18 atoms, 48 k-points, further k-points of its own for the field's response): 4.5 min on 4 vCPUs (Intel Xeon Platinum 8488C).", "pydefect, finite-size charge corrections, 82 runs: 2 to 3 s each on 4 vCPUs, summing to 3.0 min.", "Its runs, timed or not, include those on the perfect crystal, and the semilocal search for the defect's structures."]}}